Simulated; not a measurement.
{"formula": "V2RuIr", "space_group": "P2_1/m", "property": "relaxed structure and formation energy", "method": {"name": "r²SCAN", "program": "dft", "known_error": "On magnetic metals in our tests, it missed measured formation enthalpies by 0.08 eV per atom and volumes by 2% on average. Its competing phases and elements may have used any of our builds. Put on one zero, their energies agreed within 0.13 meV per atom in nine of ten, but about one magnetic run in fifty ended in another state."}, "notes": ["A learned potential took the relaxation's first steps, and DFT finished it. No distortion of lower symmetry was looked for, except any that an order of spins or orbitals brings, so the crystal may be unstable against one.", "The values with spin–orbit coupling rest on a further run, with no atom moved and the spins started along c. All the others leave it out.", "The hull is built from a list of measured and predicted phases of these elements, in the same method. Most of those were relaxed by a learned potential and then loosely by DFT, which in a few left the potential's cell as it was.", "In our tests the cohesive energies of 22 transition metals missed by 0.4 eV per atom on average, and a compound carries its elements' errors in proportion.", "The states at the Fermi level are averaged over about 0.1 eV.", "A label such as V1 counts that element's sites, in the structure's order.", "The formation energy is relative to bcc V, hcp Ru and fcc Ir.", "r²SCAN can give a metal moments that are too large, or that the real one lacks, and can choose the wrong order."], "caution": "Some of these results are doubtful; see the notes after them.", "values": {"formation_energy_eV_per_atom": -0.452, "energy_above_hull_meV_per_atom": 19, "cohesive_energy_eV_per_atom": 6.14, "band_gap_eV": 0.0, "states_at_fermi_level_per_eV_per_atom": 0.59, "unenhanced_sommerfeld_coefficient_mJ_per_K2_per_mol_of_atoms": 1.4, "density_g_per_cm3": 12.08, "volume_Å3_per_atom": 13.58, "magnetic_order": "ferromagnetic", "kind_of_order_is_decided_in_this_method": false, "net_moment_μB_per_formula_unit": 0.54, "formation_energy_with_spin_orbit_eV_per_atom": -0.453, "band_gap_with_spin_orbit_eV": 0.0, "states_at_fermi_level_with_spin_orbit_per_eV_per_atom": 0.61, "dimensions_of_bonding": 3, "is_polar": false, "nearest_neighbours_Å": {"V–Ru": 2.48, "V–Ir": 2.58}, "neighbours": {"V1": "4 Ru (1 at 2.52, 1 at 2.69 and 2 at 2.79 Å), 7 V (4 at 2.54 to 2.82 and 3 at 3.34 to 3.47 Å) and 4 Ir (1 at 2.59, 1 at 2.63 and 2 at 2.80 Å)", "V2": "4 Ru (1 at 2.48, 2 at 2.52 and 1 at 2.73 Å), 4 Ir (2 at 2.58, 1 at 2.60 and 1 at 2.63 Å) and 7 V (2 at 2.82 and 5 at 3.25 to 3.47 Å)", "Ru": "8 V at 2.48 to 2.79 Å, 3 Ir (2 at 2.83 and 1 at 2.96 Å) and 2 Ru at 2.89 Å", "Ir": "8 V at 2.58 to 2.80 Å, 3 Ru (2 at 2.83 and 1 at 2.96 Å) and 2 Ir at 2.87 Å"}, "lowest_mixture_of_other_formulas": [{"formula": "VIr", "space_group": "Cmmm", "share_of_atoms": 0.4, "formation_energy_eV_per_atom": -0.605, "structure_is_from": "the Materials Project"}, {"formula": "V3Ru5", "space_group": "Pbam", "share_of_atoms": 0.4, "formation_energy_eV_per_atom": -0.29, "structure_is_by_analogy": true}, {"formula": "V3Ir", "space_group": "Pm-3n", "share_of_atoms": 0.2, "formation_energy_eV_per_atom": -0.563, "structure_is_from": "the Materials Project"}], "energy_above_that_mixture_meV_per_atom": 19}, "structure": {"cell": {"a": 5.171, "b": 4.105, "c": 5.18, "beta": 98.83}, "sites": [["V", "2e", 0.0929, 0.25, 0.4034], ["V", "2e", 0.6484, 0.25, 0.8288], ["Ru", "2e", 0.6005, 0.25, 0.3459], ["Ir", "2e", 0.1575, 0.25, 0.9088]], "relaxed_in": "r²SCAN", "before_relaxation": {"source": "a calculated one from the Alexandria database", "space_group": "P2_1/m", "cell": {"a": 5.225, "b": 4.091, "c": 5.24, "beta": 98.47}, "sites": [["V", "2e", 0.0949, 0.25, 0.4015], ["V", "2e", 0.6497, 0.25, 0.8273], ["Ru", "2e", 0.6019, 0.25, 0.3452], ["Ir", "2e", 0.1552, 0.25, 0.9067]]}}, "notes_on_the_results": {"notes": ["Another structure of this formula, one from OQMD in space group Amm2, lies 1 meV per atom below the crystal, which counts as a tie, and has nearly the same volume.", "The magnetic order is undecided, since the lowest states are too close to rank with confidence."]}, "run_times": {"relaxation_and_ground_state": ["The learned potential PET-OMat, first guess at the structure, which DFT may not use (8 atoms): 7 s on 4 vCPUs (AMD EPYC).", "r²SCAN single point, 2 runs (8 atoms): 12 s (420 k-points, light settings) and 15 s (90 k-points, spin-polarised) on 4 vCPUs (AMD EPYC).", "r²SCAN single point, 17 runs: from 6 s (8 atoms, 768 k-points) to 60 s (32 atoms, 105 k-points, spin-polarised, light settings) on 16 vCPUs (AMD EPYC), summing to 6.2 min.", "r²SCAN relaxation, 6 runs: from 12 s (8 atoms, 336 k-points, 6 steps) to 73 s (16 atoms, 180 k-points, spin-polarised, 7 steps) on 16 vCPUs (AMD EPYC), summing to 3.5 min.", "r²SCAN single point with band energies (8 atoms, 768 k-points, bands at 534 k-points, spin-polarised): 27 s on 16 vCPUs (AMD EPYC).", "r²SCAN single point with density of states (8 atoms, 192 k-points, 1,536-point k-mesh for the density of states, spin-polarised): 16 s on 16 vCPUs (AMD EPYC).", "r²SCAN+SOC single point with density of states (8 atoms, 192 k-points, 1,536-point k-mesh for the density of states): 55 s on 16 vCPUs (AMD EPYC).", "Together these used 3.1 vCPU-hours."]}}